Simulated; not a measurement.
{"formula": "Zr3Ni2Rh2As4", "space_group": "Pm", "property": "relaxed structure and formation energy", "method": {"name": "r²SCAN", "program": "dft", "known_error": "On compounds other than oxides and halides in our tests, it missed measured formation enthalpies by 0.06 eV per atom and volumes by 1.6% on average. Its competing phases and elements may have used any of our builds. Put on one zero, their energies agreed within 0.13 meV per atom in nine of ten, but about one magnetic run in fifty ended in another state."}, "notes": ["A learned potential took the relaxation's first steps, and DFT finished it. No distortion of lower symmetry was looked for, except any that an order of spins or orbitals brings, so the crystal may be unstable against one.", "The hull is built from a list of measured and predicted phases of these elements, in the same method. Most of those were relaxed by a learned potential and then loosely by DFT, which in a few left the potential's cell as it was.", "In our tests the cohesive energies of 22 transition metals missed by 0.4 eV per atom on average, and a compound carries its elements' errors in proportion.", "The states at the Fermi level are averaged over about 0.1 eV.", "A label such as Zr1 counts that element's sites, in the structure's order.", "Our list of phases has no other structure of this formula, so none was compared."], "values": {"formation_energy_eV_per_atom": -0.905, "energy_above_hull_meV_per_atom": 76, "cohesive_energy_eV_per_atom": 5.34, "band_gap_eV": 0.0, "states_at_fermi_level_per_eV_per_atom": 0.73, "unenhanced_sommerfeld_coefficient_mJ_per_K2_per_mol_of_atoms": 1.72, "density_g_per_cm3": 8.04, "volume_Å3_per_atom": 16.83, "magnetic_order": "none", "dimensions_of_bonding": 3, "is_polar": true, "nearest_neighbours_Å": {"Ni–As": 2.33, "Rh–As": 2.45, "Zr–As": 2.64}, "neighbours": {"Zr1": "5 As (1 at 2.64, 2 at 2.71 and 2 at 2.81 Å), 3 Rh (1 at 2.98 and 2 at 3.00 Å), 3 Ni (1 at 3.00 and 2 at 3.07 Å) and 2 Zr at 3.33 and 3.55 Å", "Zr2": "5 As (2 at 2.79, 2 at 2.87 and 1 at 2.88 Å), 3 Ni (1 at 2.80 and 2 at 2.93 Å), 3 Rh (2 at 2.86 and 1 at 3.06 Å) and 4 Zr (1 at 3.33, 2 at 3.36 and 1 at 3.55 Å) [1 more As at 3.62 Å]", "Zr3": "5 As (3 at 2.80 and 2 at 2.81 Å), 3 Ni (1 at 2.84 and 2 at 2.86 Å), 3 Rh (2 at 2.99 and 1 at 3.02 Å) and 2 Zr at 3.36 Å [1 more As at 3.40 Å]", "Ni1": "4 As (2 at 2.33 and 2 at 2.42 Å), 2 Ni at 2.75 Å and 4 Zr (1 at 2.80, 2 at 2.86 and 1 at 3.00 Å) [NiAs₄ tetrahedron, angles 105 to 112°]", "Ni2": "4 As (3 at 2.41 and 1 at 2.47 Å), 2 Ni at 2.75 Å and 5 Zr (1 at 2.84, 2 at 2.93 and 2 at 3.07 Å) [NiAs₄ tetrahedron, angles 105 to 114°]", "Rh1": "4 As (2 at 2.45, 1 at 2.47 and 1 at 2.52 Å), 4 Zr (1 at 2.98, 2 at 2.99 and 1 at 3.06 Å) and 2 Rh at 2.99 Å", "Rh2": "4 As (2 at 2.51, 1 at 2.56 and 1 at 2.66 Å), 5 Zr (2 at 2.86, 2 at 3.00 and 1 at 3.02 Å) and 2 Rh at 2.99 Å", "As1": "1 Ni at 2.42 Å, 3 Rh (2 at 2.51 and 1 at 2.52 Å) and 3 Zr (2 at 2.81 and 1 at 2.88 Å)", "As2": "3 Ni (2 at 2.41 and 1 at 2.42 Å), 1 Rh at 2.47 Å and 3 Zr (1 at 2.64 and 2 at 2.80 Å)", "As3": "3 Ni (2 at 2.33 and 1 at 2.47 Å), 1 Rh at 2.56 Å and 4 Zr (2 at 2.71 and 2 at 2.87 Å)", "As4": "1 Ni at 2.41 Å, 3 Rh (2 at 2.45 and 1 at 2.66 Å) and 5 Zr (2 at 2.79, 1 at 2.80 and 2 at 2.81 Å)"}, "lowest_mixture_of_other_formulas": [{"formula": "ZrRhAs", "space_group": "Pnma", "share_of_atoms": 0.477, "formation_energy_eV_per_atom": -1.164, "structure_is_by_analogy": true}, {"formula": "Zr2Ni3As3", "space_group": "Pnma", "share_of_atoms": 0.455, "formation_energy_eV_per_atom": -0.861, "structure_is_from": "OQMD"}, {"formula": "RhAs2", "space_group": "P2_1/c", "share_of_atoms": 0.034, "formation_energy_eV_per_atom": -0.568, "structure_is_from": "the Materials Project"}, {"formula": "NiRhAs", "space_group": "P4/nmm", "share_of_atoms": 0.034, "formation_energy_eV_per_atom": -0.427, "structure_is_from": "the Materials Project"}], "energy_above_that_mixture_meV_per_atom": 76}, "structure": {"cell": {"a": 6.523, "b": 3.875, "c": 7.322, "beta": 90.87}, "sites": [["Zr", "1a", 0, 0, 0], ["Zr", "1a", 0.4797, 0, 0.8509], ["Zr", "1b", 0.541, 0.5, 0.4804], ["Ni", "1a", 0.3896, 0, 0.2242], ["Ni", "1b", 0.6572, 0.5, 0.1086], ["Rh", "1a", 0.8601, 0, 0.6103], ["Rh", "1b", 0.1815, 0.5, 0.7355], ["As", "1a", 0.2327, 0, 0.5223], ["As", "1a", 0.7554, 0, 0.2841], ["As", "1b", 0.28, 0.5, 0.075], ["As", "1b", 0.7807, 0.5, 0.8005]], "relaxed_in": "r²SCAN", "before_relaxation": {"source": "a calculated one from the Open Quantum Materials Database", "space_group": "Pm", "cell": {"a": 6.55, "b": 3.893, "c": 7.415, "beta": 90.66}, "sites": [["Zr", "1a", 0, 0, 0], ["Zr", "1a", 0.4808, 0, 0.8534], ["Zr", "1b", 0.544, 0.5, 0.4837], ["Ni", "1a", 0.3926, 0, 0.2269], ["Ni", "1b", 0.6591, 0.5, 0.1117], ["Rh", "1a", 0.8634, 0, 0.6104], ["Rh", "1b", 0.1824, 0.5, 0.737], ["As", "1a", 0.2348, 0, 0.525], ["As", "1a", 0.7604, 0, 0.2865], ["As", "1b", 0.2793, 0.5, 0.078], ["As", "1b", 0.7816, 0.5, 0.8019]]}}, "notes_on_the_results": {"notes": ["Through its 5 As, Zr1 shares edges with 4 Zr, 3 Ni and 3 Rh, and corners with 8 Zr (Zr–As–Zr 133 to 140°), 5 Ni and 3 Rh. Through its 5 As, Zr2 shares edges with 6 Zr, 3 Ni and 3 Rh, and corners with 4 Zr (Zr–As–Zr 133 to 140°), 3 Ni and 5 Rh. Through its 5 As, Zr3 shares edges with 4 Zr, 3 Ni and 3 Rh, and corners with 4 Zr (Zr–As–Zr 135 to 136°), 3 Ni and 5 Rh. Through its 4 As, Ni1 shares edges with 4 Zr and 2 Ni, and corners with 6 Zr, 2 Ni (Ni–As–Ni 112°) and 6 Rh. Through its 4 As, Ni2 shares edges with 5 Zr and 2 Ni, and corners with 5 Zr, 2 Ni (Ni–As–Ni 107°) and 6 Rh. Through its 4 As, Rh1 shares edges with 4 Zr and 2 Rh, and corners with 8 Zr, 6 Ni and 2 Rh (Rh–As–Rh 105°). Through its 4 As, Rh2 shares edges with 5 Zr and 2 Rh, and corners with 5 Zr, 6 Ni and 2 Rh (Rh–As–Rh 101°).", "The formation energy is relative to ω-Zr (lower in r²SCAN than its usual form), ferromagnetic fcc Ni, fcc Rh and black As (not its usual form).", "No lower state came from starting with parallel or opposed spins."]}, "run_times": {"relaxation_and_ground_state": ["The learned potential PET-OMat, first guess at the structure, which DFT may not use (11 atoms): 8 s on 4 vCPUs (Intel Xeon).", "r²SCAN single point, 4 runs (11 atoms): from 21 s (192 k-points, light settings) to 30 s (48 k-points, spin-polarised) on 4 vCPUs (AMD EPYC), summing to 1.7 min.", "r²SCAN single point, 9 runs: from 15 s (11 atoms, 192 k-points, spin-polarised, light settings) to 50 s (22 atoms, 90 k-points, spin-polarised, light settings) on 16 vCPUs (AMD EPYC), summing to 4.1 min.", "r²SCAN relaxation (11 atoms, 210 k-points, 6 steps): 23 s on 16 vCPUs (AMD EPYC).", "r²SCAN single point with band energies (11 atoms, 240 k-points, bands at 335 k-points): 29 s on 16 vCPUs (AMD EPYC).", "Together these used 87 vCPU-minutes."]}}